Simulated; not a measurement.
{"material": "amorphous As₄₈Si₈Se₂₆Te₁₈", "family": "selector and phase-change alloys", "design": {"base": "As", "second": "Se", "second_percent": 26, "third": "Te", "third_percent": 18, "fourth": "Si", "fourth_percent": 8}, "nominal_atomic_percent": {"As": 48.0, "Se": 26.0, "Si": 8.0, "Te": 18.0}, "method": "One cell of this glass, which learned potentials quenched from the melt and DFT then relaxed. One cell's values scatter about the glass's. The melts were cooled under a load, which was chosen to bring six trial glasses near their measured densities. So fast a quench leaves more disorder than a real glass has, and the composition may really crystallise or unmix. VASP then calculated the cells in r²SCAN+rVV10 at one k-point, without spin. A cell counts as relaxed if no force is over 0.15 eV/Å. A learned potential proposes how the ions follow a strain or a field, and directions in which it slides are pinned. That can leave one cell's modulus a fifth too high. The moduli are Voigt's averages, an upper bound. Neighbours are counted within 0.4 Å of the sum of their covalent radii but not across four-membered rings, and their means are over the atoms. The mean bond length averages each kind of bond's median. The formation energy is from the elements' crystals and molecules, whose runs had their own cutoff and k-meshes, with no correction. The electrons' responses are plain r²SCAN's. The spectrum is of independent electrons on a finer mesh, with the empty bands raised by HSE06's shift. Tauc's line is fitted where α is 100,000 to 400,000 per cm. The index is at 1550 nm, from that spectrum alone. The index leaves out the defects' absorption, below the Tauc gap or under 0.25 eV in r²SCAN. A nearly gapless cell's index can be a fifth from the others'.", "check_against_measurements": {"summary": "Against measurements on chalcogenide films and glasses, this method's mean error, and its root-mean-square error in a change, were: density 3% low and 4% (32 cases, and 1 with no value); Young's modulus 14% low and 20% (32 cases); index 7% high and 11% (18 cases); dielectric constant κ 4% high and 24% (8 cases, and 2 with no value); Tauc gap 22% low and 29% (27 cases). Over amorphous materials of all sorts, they were 1% high and 2% for 50 bond lengths, and 1% high and 13% for 53 coordination numbers. Between like materials the Tauc gap did no better than predicting no change. There were too few cases to judge dielectric constant κ. No formation energy or thermal conductivity was compared.", "properties": {"density": {"bar": "met", "least_change_taken_as_resolved": "10%"}, "Young's modulus": {"bar": "missed, with an error in a change of 20%, against a bar of 13% and 44% for predicting no change", "least_change_taken_as_resolved": "22%"}, "refractive index": {"bar": "missed, with an error in a change of 11%, against a bar of 3.5% and 22% for predicting no change", "least_change_taken_as_resolved": "13%"}, "mean bond length": {"bar": "missed, with an error in a change of 2.7% among films, against a bar of 2% and 22% for predicting no change", "least_change_taken_as_resolved": "4%"}, "mean coordination number": {"bar": "missed, with an error in a change of 13% (15% among films), against a bar of 10% and 69% for predicting no change", "least_change_taken_as_resolved": "17%"}}, "failed": {"Tauc gap, between like materials": "an error in a change of 29%, against a bar of 9% and 24% for predicting no change"}}, "atoms_in_the_cell": {"As": 48, "Se": 26, "Si": 8, "Te": 18}, "density_g_per_cm3": 4.555, "youngs_modulus_gpa": 18.9, "mean_coordination": 2.66, "mean_bond_length_angstrom": 2.479, "formation_energy_ev_per_atom": -0.018, "static_dielectric_constant": 13.244, "refractive_index": 3.269, "tauc_gap_ev": 1.214, "bulk_modulus_gpa": 15.664, "shear_modulus_gpa": 7.275, "electronic_dielectric_constant": 9.852, "hse06_gap_between_levels_at_gamma_ev": 0.621, "failures": [], "structure_from_the_learned_potential": {"cubic_cell_side_angstrom": 14.364, "positions_angstrom": {"As": [[8.743, 5.05, 6.649], [3.481, 11.171, 5.66], [12.775, 5.401, 12.786], [1.901, 6.136, 8.04], [9.818, 12.457, 3.343], [1.513, 1.375, 2.021], [10.759, 12.333, 13.112], [7.563, 13.457, 3.697], [1.348, 3.105, 13.349], [2.247, 6.373, 12.327], [2.194, 12.832, 11.439], [10.936, 2.041, 7.43], [13.953, 6.146, 0.628], [7.909, 6.627, 3.391], [2.74, 5.118, 5.938], [4.872, 10.942, 10.086], [12.8, 5.344, 7.936], [5.895, 13.832, 7.503], [12.328, 12.113, 11.204], [1.851, 5.317, 0.111], [2.007, 11.52, 7.643], [8.082, 5.89, 1.061], [10.401, 0.37, 5.64], [1.22, 3.644, 10.883], [6.468, 2.05, 13.324], [4.126, 13.004, 8.893], [5.928, 11.616, 6.303], [9.818, 4.296, 9.77], [3.806, 7.763, 7.897], [6.296, 5.4, 6.95], [13.43, 3.925, 1.588], [9.216, 10.382, 2.065], [5.5, 11.37, 2.744], [12.929, 12.523, 7.66], [11.241, 9.031, 2.772], [14.315, 6.897, 6.703], [8.697, 2.974, 8.003], [5.723, 3.832, 5.075], [3.24, 13.828, 2.45], [2.931, 9.775, 9.048], [0.512, 5.404, 4.789], [3.725, 0.301, 10.633], [8.022, 0.877, 5.356], [0.147, 5.859, 11.134], [13.273, 3.139, 13.607], [9.154, 6.403, 8.689], [13.56, 10.34, 4.647], [2.474, 8.782, 12.736]], "Se": [[8.271, 4.151, 11.641], [12.712, 10.88, 2.338], [11.446, 1.388, 2.947], [11.5, 9.217, 5.174], [2.872, 3.184, 2.914], [0.28, 14.221, 8.308], [11.342, 7.235, 8.23], [1.305, 12.346, 2.562], [7.678, 10.192, 11.986], [6.585, 12.121, 0.739], [11.442, 14.212, 10.349], [5.512, 1.446, 1.134], [6.007, 7.137, 10.784], [13.391, 2.842, 10.204], [10.807, 10.573, 10.006], [2.391, 2.875, 6.79], [6.872, 7.768, 0.114], [13.159, 12.691, 5.302], [10.376, 6.441, 0.812], [12.191, 13.481, 0.265], [9.676, 7.308, 11.83], [0.34, 1.185, 4.106], [3.803, 0.083, 4.739], [8.931, 0.557, 0.291], [11.173, 9.997, 13.646], [5.496, 4.015, 8.867]], "Si": [[2.211, 11.028, 0.926], [2.389, 1.887, 4.748], [7.142, 14.236, 1.508], [10.538, 14.104, 1.732], [6.241, 4.841, 10.864], [7.532, 7.93, 12.317], [13.587, 0.595, 10.185], [9.887, 9.57, 11.827]], "Te": [[6.048, 14.287, 11.781], [4.692, 3.872, 12.621], [3.66, 8.585, 5.398], [5.423, 5.854, 3.429], [0.287, 14.31, 12.393], [0.959, 9.431, 10.684], [0.455, 9.55, 14.295], [10.821, 3.947, 1.823], [7.433, 9.38, 3.728], [3.569, 12.417, 13.638], [6.483, 10.012, 8.249], [8.036, 3.121, 4.005], [0.856, 7.32, 3.117], [3.951, 9.446, 1.831], [7.997, 13.667, 9.091], [11.899, 3.927, 5.872], [9.526, 12.626, 7.034], [14.051, 10.061, 7.627]]}}, "structure_relaxed_by_dft": {"cubic_cell_side_angstrom": 14.388, "positions_angstrom": {"As": [[8.695, 5.15, 6.646], [3.303, 11.256, 5.749], [12.771, 5.224, 12.696], [1.988, 6.037, 8.189], [9.952, 12.492, 3.316], [1.519, 1.463, 2.032], [10.886, 12.33, 13.078], [7.68, 13.432, 3.715], [1.328, 3.09, 13.387], [2.263, 6.278, 12.386], [2.272, 12.836, 11.455], [10.837, 2.005, 7.604], [13.748, 6.173, 0.423], [7.884, 6.862, 3.411], [2.743, 5.111, 6.021], [4.893, 10.921, 10.087], [12.742, 5.385, 8.165], [5.869, 13.866, 7.471], [12.457, 12.093, 11.183], [1.68, 5.317, 0.137], [1.888, 11.549, 7.824], [8.087, 6.036, 1.067], [10.399, 0.454, 5.672], [1.191, 3.572, 10.873], [6.55, 2.07, 13.385], [4.129, 13.029, 8.929], [5.756, 11.64, 6.287], [9.751, 4.389, 9.738], [3.814, 7.725, 7.953], [6.26, 5.486, 6.958], [13.343, 3.978, 1.522], [9.265, 10.461, 2.005], [5.542, 11.301, 2.746], [12.881, 12.681, 7.541], [11.265, 9.01, 2.709], [14.377, 6.901, 6.988], [8.614, 3.055, 7.965], [5.71, 3.89, 5.068], [3.253, 13.94, 2.36], [2.883, 9.738, 9.12], [0.431, 5.46, 4.991], [3.834, 0.298, 10.7], [8.007, 0.922, 5.318], [0.19, 5.814, 11.109], [13.288, 2.974, 13.622], [9.063, 6.513, 8.691], [13.634, 10.29, 4.663], [2.533, 8.695, 12.811]], "Se": [[8.262, 4.163, 11.641], [12.854, 10.808, 2.324], [11.514, 1.412, 2.859], [11.52, 9.209, 5.121], [2.862, 3.268, 2.96], [0.281, 14.313, 8.215], [11.261, 7.297, 8.132], [1.298, 12.437, 2.509], [7.75, 10.229, 11.871], [6.613, 12.039, 0.734], [11.503, 14.151, 10.294], [5.597, 1.39, 1.168], [5.998, 7.167, 10.821], [13.343, 2.835, 10.228], [10.988, 10.48, 10.028], [2.587, 2.816, 6.839], [6.978, 7.955, 0.102], [13.134, 12.684, 5.191], [10.371, 6.449, 0.725], [12.296, 13.473, 0.23], [9.701, 7.306, 11.803], [0.427, 1.18, 4.159], [3.943, 0.112, 4.616], [8.971, 0.433, 0.225], [11.179, 9.988, 13.697], [5.443, 4.085, 8.904]], "Si": [[2.219, 11.061, 0.933], [2.487, 1.906, 4.775], [7.213, 14.169, 1.511], [10.63, 14.126, 1.674], [6.22, 4.867, 10.9], [7.567, 7.982, 12.291], [13.632, 0.594, 10.137], [9.952, 9.559, 11.824]], "Te": [[6.143, 14.314, 11.871], [4.708, 3.841, 12.703], [3.419, 8.682, 5.528], [5.422, 5.989, 3.517], [0.349, 14.334, 12.342], [0.974, 9.453, 10.856], [0.524, 9.45, 0.026], [10.734, 3.879, 1.66], [7.555, 9.558, 3.813], [3.641, 12.381, 13.638], [6.451, 10.033, 8.193], [8.005, 3.163, 3.965], [0.677, 7.297, 3.258], [3.909, 9.423, 1.901], [8.03, 13.665, 8.973], [12.177, 3.742, 6.136], [9.528, 12.626, 6.911], [13.952, 10.178, 7.747]]}}, "run_times": ["melt and quench on a learned NEP in LAMMPS, and an anneal on PET-MAD-S 1.6, 6 runs (100 atoms): 1,048 to 1,496 s each on 4 vCPUs (AMD EPYC).", "r²SCAN+rVV10 relaxation in VASP, 6 runs (100 atoms): 528 to 1,091 s each on 16 vCPUs (AMD EPYC, Intel Xeon).", "r²SCAN response to a field in VASP, 4 runs (100 atoms): 1,435 to 3,596 s each on 16 vCPUs (AMD EPYC, Intel Xeon).", "r²SCAN+rVV10 force constants in VASP, 4 runs (100 atoms): 399 to 676 s each on 16 vCPUs (AMD EPYC, Intel Xeon).", "r²SCAN+rVV10 elastic constants in VASP, 6 runs (100 atoms): 645 to 1,472 s each on 16 vCPUs (AMD EPYC, Intel Xeon).", "HSE06 levels in VASP, 4 runs (100 atoms): 177 to 246 s each on 16 vCPUs (AMD EPYC).", "r²SCAN optical spectrum in VASP, 4 runs (100 atoms): 398 to 810 s each on 16 vCPUs (AMD EPYC, Intel Xeon)."]}